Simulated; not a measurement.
{"material": "amorphous SiO₂/largely crystalline HfO₂ with an oxide layer of Te, at 10.9×10¹⁴ cations/cm²", "family": "thinner and thicker dipole layers between amorphous silica and largely crystalline hafnia", "design": {"dopant": "Te", "codopant": null, "share": 50, "cations": 12}, "added_cations_1e14_per_cm2": {"Te": 10.88}, "method": "Learned potentials made this structure. NEP89 quenched the two films, and PET-MAD relaxed them, and then, with every mass set to 25 u, melted the middle of the stack at 5000 K, held it at 3200 K for 4.5 ps, cooled it to 1400 K in 9 ps and then to 100 K, and relaxed it. r²SCAN at 500 eV (PAW, Γ point, dipole correction) then relaxed it for up to 12 steps, towards 0.12 eV/Å. Atoms tagged 0 stayed where the potentials put them, and those tagged 2 moved as one body. The undoped stacks' and crystalline oxides' values were calculated beforehand in the DFT code, with the same PAW files. A threshold shift is the vacuum step of a blank, which is the same stack with a layer of HfO₂, less this stack's. The blank's layer has as many cations as this one. What HSE06 adds to the blank is taken from a blank with eight. No cell was tested for whether bonds still join the silica to the hafnia.", "check_against_measurements": "At this dose the method failed its check. With La, Al and Y, mean shifts from the blank were 0.37 V off, where predicting no shift gives 0.29, though the three came out in the measured order. From the stack with no layer, which wasn't the check's zero, they were 0.20 V off. The measured values were interpolated or scaled from other doses, and the other elements and quantities are unchecked at this one. No measured shift was compared for Te.", "limits": "There is no silicon channel, gate metal or fixed charge, and the layer was put at the interface by hand. The potentials have no explicit long-range electrostatics. PET-MAD's energies favour large dipoles more than r²SCAN's do, so it probably exaggerates differences between layers. The slab's free faces can set its gap. The melt's height is fixed by an assumed volume for each oxide, which the added thickness mostly repeats.", "note": "This is one small glass. Its step scatters from glass to glass by 0.6 to 1.2 V, depending on the layer, so only the mean of many is a prediction. A state's shares are as the DFT code divides it among the atoms, and another division would give other shares.", "zero_of_the_shifts": "The blank only adds HfO₂ to HfO₂, which should shift nothing, yet its vacuum step lies 0.41 ± 0.05 V from that of the stack with no layer, for an unknown cause. So the zero of these shifts is unsure by about that much, and those from the blank were mostly more negative than the measured ones.", "threshold_shift_of_all_cells_V": {"mean": -0.941, "standard_error": 0.08, "cells": 128, "mean_from_the_stack_with_no_layer": -0.531}, "r2SCAN": {"vacuum_step_hafnia_less_silica_eV": -0.916, "slab_gap_eV": 3.011, "highest_filled_state_shares": {"Si": 0.02, "O": 0.75, "Hf": 0.0, "Te": 0.23}, "lowest_empty_state_shares": {"Si": 0.0, "O": 0.42, "Hf": 0.02, "Te": 0.56}, "threshold_shift_V": -0.804, "largest_force_left_eV_per_angstrom": 0.117, "dopants": {"Te": {"effective_coordination_number": 3.43, "oxygen_bond_angstrom": 1.938, "share_of_its_oxygens_on_Si": 0.42, "share_of_its_oxygens_on_Hf": 0.36}}, "Si_O_Si_bridges": 41, "oxygens_on_one_Si": 15, "O_O_bonds": 0}, "structure_from_the_learned_potentials": {"cell_angstrom": [10.5, 10.5, 32.0], "elements": "Si O O Si Si O O O O Si O O O Si O Si O Si O O O O Si O Si Si Si Si O O Si O O O Si Si Si Si O O O O Si O O O Si O O O O O O O O Si O O O O O O O O O Si O Si O Si O Si O O O Hf O O Hf O Hf Hf Hf O O Hf Hf O Hf O O O Hf O Hf O O O O O Hf Hf O O Hf O Hf O O O O O O Hf Hf O O Hf O O O O O Hf O Hf O O O Hf O Hf O O O Hf Hf O O Hf O O O O Te O Te Te O O O O O O O O O O Te Te Te O O Te O O O O O O Te O Te O O Te Te O O Te", "tags": "011110101110101011011100011100110011010010000101001111111101111000100001212211212121211222211211112122212211112111122122121122222212211212112121111111111111111111111111111111111111", "positions_angstrom": [[6.169, 8.598, 8.586], [0.1, 10.284, 11.608], [9.79, 3.138, 9.858], [9.128, 0.503, 11.599], [6.136, 4.287, 11.671], [3.147, 6.063, 6.826], [1.18, 6.262, 11.618], [7.966, 6.501, 6.083], [5.506, 8.162, 9.992], [8.095, 9.583, 14.008], [5.351, 0.417, 19.26], [3.481, 0.656, 8.246], [6.597, 9.125, 14.607], [1.668, 5.991, 7.516], [8.463, 7.799, 16.707], [1.436, 3.488, 6.217], [9.075, 8.312, 14.133], [8.839, 1.911, 15.382], [7.749, 8.847, 8.777], [1.56, 4.083, 16.545], [5.27, 1.063, 10.272], [1.836, 8.55, 10.773], [9.06, 3.06, 6.563], [9.16, 4.525, 7.207], [2.323, 1.757, 8.434], [9.022, 3.348, 11.282], [0.619, 4.638, 17.767], [2.16, 6.969, 10.554], [2.502, 4.258, 5.204], [5.231, 5.897, 5.426], [9.143, 8.165, 9.164], [7.453, 3.618, 10.985], [0.892, 1.212, 8.955], [1.892, 6.64, 8.996], [5.182, 7.108, 11.176], [7.282, 4.562, 14.592], [6.396, 6.218, 6.57], [0.312, 9.056, 10.578], [6.425, 4.864, 7.507], [9.197, 1.808, 7.596], [6.146, 5.827, 11.144], [5.918, 7.503, 7.426], [6.14, 3.351, 6.93], [2.119, 2.193, 6.881], [5.834, 2.175, 8.0], [2.925, 2.877, 9.458], [3.899, 4.96, 5.854], [3.666, 6.596, 10.941], [10.445, 3.09, 5.622], [4.702, 3.563, 6.181], [3.062, 1.576, 11.785], [1.964, 3.834, 11.712], [9.818, 4.521, 12.049], [6.344, 4.165, 13.253], [9.223, 2.002, 12.195], [3.201, 3.038, 11.054], [4.669, 3.685, 11.282], [8.889, 0.73, 9.988], [7.493, 2.953, 6.048], [1.079, 4.884, 13.966], [9.527, 8.004, 10.765], [10.45, 9.164, 8.951], [5.286, 7.904, 12.583], [9.209, 6.753, 8.414], [0.376, 6.528, 6.596], [5.028, 0.92, 8.664], [8.07, 10.103, 12.437], [9.854, 1.72, 9.079], [5.696, 10.062, 8.164], [9.309, 6.097, 6.966], [1.32, 4.409, 7.577], [0.881, 4.867, 12.352], [7.303, 10.267, 24.978], [3.999, 4.016, 18.306], [2.049, 2.531, 26.744], [5.553, 3.903, 25.268], [7.533, 3.624, 21.203], [2.444, 1.014, 18.544], [3.805, 6.486, 26.371], [0.029, 8.599, 21.025], [2.053, 3.901, 25.271], [5.59, 10.116, 21.426], [9.052, 9.153, 25.271], [5.15, 3.002, 20.725], [5.556, 5.341, 26.795], [7.217, 2.224, 22.655], [0.288, 7.417, 22.685], [7.302, 7.741, 24.787], [0.305, 6.488, 26.371], [0.3, 7.74, 24.787], [9.053, 7.782, 26.744], [5.576, 8.854, 23.157], [4.004, 2.211, 19.281], [5.555, 0.091, 26.794], [1.762, 4.72, 21.266], [10.271, 5.921, 17.323], [5.522, 3.715, 23.072], [7.535, 6.127, 21.091], [2.05, 7.781, 26.746], [0.288, 0.684, 21.277], [2.052, 9.152, 25.272], [7.305, 6.488, 26.37], [3.798, 7.74, 24.788], [7.274, 8.845, 21.217], [0.303, 1.238, 26.369], [0.303, 10.265, 24.981], [0.262, 2.187, 22.704], [5.496, 6.339, 22.563], [2.154, 1.074, 22.856], [0.148, 6.032, 21.114], [0.299, 2.489, 24.785], [2.104, 6.358, 22.657], [9.063, 3.617, 23.241], [9.064, 4.898, 21.697], [7.305, 7.5, 22.674], [9.053, 0.091, 26.794], [3.796, 2.489, 24.785], [5.868, 4.886, 21.136], [0.305, 5.017, 24.981], [2.054, 0.09, 26.795], [2.059, 3.655, 23.078], [5.55, 2.532, 26.74], [9.076, 8.896, 23.104], [3.829, 7.471, 22.663], [2.056, 5.34, 26.796], [3.803, 1.238, 26.369], [9.05, 2.532, 26.74], [3.803, 5.016, 24.981], [5.551, 7.782, 26.742], [9.053, 3.903, 25.269], [3.648, 3.818, 15.108], [7.304, 1.239, 26.367], [3.802, 10.265, 24.981], [8.989, 1.148, 22.915], [7.575, 4.32, 18.43], [5.552, 9.153, 25.27], [3.859, 2.401, 22.487], [7.298, 2.492, 24.784], [2.687, 2.989, 20.699], [8.934, 10.17, 21.436], [9.054, 5.341, 26.794], [9.061, 6.359, 23.111], [7.304, 5.018, 24.979], [5.48, 1.085, 22.881], [7.0, 6.881, 18.035], [5.744, 6.89, 16.645], [2.248, 0.028, 16.983], [10.119, 8.297, 19.109], [10.433, 2.137, 15.495], [8.17, 1.89, 16.91], [6.192, 4.22, 15.83], [9.189, 9.93, 19.295], [3.99, 8.71, 21.149], [8.531, 0.387, 14.872], [1.626, 5.054, 19.016], [1.97, 8.909, 23.026], [5.033, 1.94, 17.304], [3.627, 5.6, 20.672], [4.486, 0.264, 11.865], [8.457, 2.748, 18.616], [1.655, 3.119, 14.907], [10.241, 3.363, 18.277], [8.733, 5.253, 15.177], [3.648, 5.783, 18.724], [0.05, 3.509, 21.197], [7.286, 0.838, 21.118], [6.86, 6.295, 14.208], [2.776, 1.4, 15.77], [4.02, 9.625, 17.034], [3.821, 0.802, 21.05], [9.656, 6.895, 15.53], [8.053, 3.032, 14.551], [5.806, 10.266, 17.571], [5.482, 1.068, 13.126], [1.255, 8.809, 18.423], [5.099, 2.668, 15.473], [2.088, 10.236, 21.422], [5.575, 5.992, 19.272], [6.321, 8.638, 18.556], [5.53, 7.512, 14.549]]}, "structure_after_r2SCAN": {"cell_angstrom": [10.5, 10.5, 32.0], "elements": "Si O O Si Si O O O O Si O O O Si O Si O Si O O O O Si O Si Si Si Si O O Si O O O Si Si Si Si O O O O Si O O O Si O O O O O O O O Si O O O O O O O O O Si O Si O Si O Si O O O Hf O O Hf O Hf Hf Hf O O Hf Hf O Hf O O O Hf O Hf O O O O O Hf Hf O O Hf O Hf O O O O O O Hf Hf O O Hf O O O O O Hf O Hf O O O Hf O Hf O O O Hf Hf O O Hf O O O O Te O Te Te O O O O O O O O O O Te Te Te O O Te O O O O O O Te O Te O O Te Te O O Te", "tags": "011110101110101011011100011100110011010010000101001111111101111000100001212211212121211222211211112122212211112111122122121122222212211212112121111111111111111111111111111111111111", "positions_angstrom": [[6.169, 8.598, 8.586], [0.106, 10.331, 11.582], [9.79, 3.161, 9.816], [9.145, 0.576, 11.596], [6.14, 4.345, 11.651], [3.147, 6.063, 6.826], [1.154, 6.388, 11.582], [7.966, 6.501, 6.083], [5.483, 8.192, 9.976], [8.115, 9.765, 14.033], [5.41, 0.764, 19.218], [3.481, 0.656, 8.246], [6.637, 9.248, 14.61], [1.668, 5.991, 7.516], [8.495, 8.044, 16.631], [1.436, 3.488, 6.217], [9.147, 8.532, 14.132], [8.887, 2.125, 15.36], [7.749, 8.847, 8.777], [1.544, 4.381, 16.457], [5.237, 1.062, 10.278], [1.842, 8.634, 10.693], [9.06, 3.06, 6.563], [9.16, 4.525, 7.207], [2.323, 1.757, 8.434], [9.037, 3.413, 11.24], [0.65, 4.929, 17.71], [2.17, 7.048, 10.531], [2.502, 4.258, 5.204], [5.231, 5.897, 5.426], [9.144, 8.171, 9.158], [7.46, 3.671, 10.97], [0.892, 1.212, 8.955], [1.892, 6.64, 8.996], [5.183, 7.17, 11.187], [7.303, 4.74, 14.554], [6.396, 6.218, 6.57], [0.301, 9.108, 10.542], [6.425, 4.864, 7.507], [9.197, 1.808, 7.596], [6.139, 5.885, 11.124], [5.918, 7.503, 7.426], [6.14, 3.351, 6.93], [2.119, 2.193, 6.881], [5.834, 2.175, 8.0], [2.93, 2.898, 9.433], [3.899, 4.96, 5.854], [3.657, 6.676, 10.977], [10.445, 3.09, 5.622], [4.702, 3.563, 6.181], [3.03, 1.673, 11.782], [1.981, 3.97, 11.648], [9.824, 4.611, 11.968], [6.338, 4.253, 13.235], [9.278, 2.083, 12.162], [3.197, 3.114, 11.027], [4.68, 3.73, 11.249], [8.878, 0.758, 9.987], [7.493, 2.953, 6.048], [1.061, 5.045, 13.896], [9.533, 8.043, 10.756], [10.427, 9.188, 8.916], [5.322, 8.024, 12.551], [9.209, 6.753, 8.414], [0.376, 6.528, 6.596], [5.028, 0.92, 8.664], [8.072, 10.236, 12.455], [9.854, 1.72, 9.079], [5.696, 10.062, 8.164], [9.309, 6.097, 6.966], [1.32, 4.409, 7.577], [0.874, 4.98, 12.287], [7.295, 10.797, 24.903], [3.988, 4.37, 18.185], [2.042, 3.062, 26.668], [5.546, 4.433, 25.193], [7.526, 4.116, 21.139], [2.481, 1.378, 18.519], [3.797, 7.017, 26.296], [-0.017, 9.077, 20.955], [2.045, 4.432, 25.195], [5.591, 10.603, 21.377], [9.045, 9.683, 25.196], [5.166, 3.452, 20.646], [5.548, 5.871, 26.719], [7.21, 2.722, 22.589], [0.294, 7.905, 22.611], [7.294, 8.271, 24.711], [0.297, 7.018, 26.296], [0.292, 8.27, 24.711], [9.045, 8.313, 26.669], [5.577, 9.36, 23.094], [4.042, 2.614, 19.222], [5.547, 0.622, 26.718], [1.774, 5.197, 21.175], [10.256, 6.194, 17.302], [5.499, 4.228, 22.989], [7.506, 6.613, 21.021], [2.042, 8.312, 26.671], [0.284, 1.172, 21.221], [2.045, 9.682, 25.197], [7.297, 7.018, 26.295], [3.79, 8.27, 24.712], [7.273, 9.332, 21.143], [0.296, 1.769, 26.293], [0.295, 10.796, 24.905], [0.259, 2.698, 22.635], [5.473, 6.845, 22.485], [2.148, 1.57, 22.778], [0.162, 6.524, 21.027], [0.292, 3.02, 24.709], [2.119, 6.866, 22.554], [9.074, 4.138, 23.161], [9.061, 5.4, 21.606], [7.293, 7.995, 22.601], [9.045, 0.621, 26.719], [3.789, 3.02, 24.71], [5.851, 5.357, 21.088], [0.297, 5.547, 24.906], [2.046, 0.62, 26.72], [2.045, 4.166, 22.999], [5.543, 3.063, 26.664], [9.067, 9.411, 23.036], [3.829, 7.99, 22.6], [2.048, 5.87, 26.72], [3.796, 1.769, 26.294], [9.043, 3.063, 26.665], [3.796, 5.546, 24.905], [5.543, 8.312, 26.667], [9.046, 4.434, 25.193], [3.666, 4.091, 15.065], [7.296, 1.769, 26.292], [3.795, 10.796, 24.906], [8.988, 1.66, 22.848], [7.717, 4.686, 18.322], [5.545, 9.684, 25.194], [3.85, 2.889, 22.426], [7.291, 3.022, 24.708], [2.703, 3.446, 20.647], [8.928, 10.674, 21.378], [9.047, 5.872, 26.719], [9.061, 6.868, 23.017], [7.296, 5.549, 24.903], [5.479, 1.591, 22.83], [7.075, 7.166, 17.984], [5.861, 7.085, 16.568], [2.311, 0.353, 16.987], [10.059, 8.75, 19.069], [10.487, 2.328, 15.451], [8.245, 2.175, 16.898], [6.222, 4.402, 15.79], [9.181, 10.406, 19.218], [4.021, 9.191, 21.072], [8.514, 0.594, 14.887], [1.656, 5.423, 18.926], [1.959, 9.432, 22.937], [5.062, 2.273, 17.276], [3.627, 6.052, 20.542], [4.359, 0.276, 11.822], [8.523, 3.086, 18.568], [1.688, 3.356, 14.864], [10.32, 3.628, 18.234], [8.723, 5.483, 15.168], [3.675, 6.134, 18.602], [0.049, 3.995, 21.114], [7.282, 1.334, 21.07], [6.85, 6.423, 14.099], [2.862, 1.7, 15.774], [4.06, 9.949, 17.055], [3.829, 1.272, 21.005], [9.688, 7.092, 15.502], [8.126, 3.244, 14.499], [5.848, 10.578, 17.543], [5.376, 0.962, 13.111], [1.196, 9.166, 18.365], [5.081, 2.907, 15.431], [2.077, 10.738, 21.337], [5.592, 6.286, 19.144], [6.34, 8.922, 18.439], [5.57, 7.662, 14.516]]}, "run_times": ["melt and quench of 2 cells with the learned potential PET-MAD, 64 runs (180 atoms): 2,871 to 10,060 s each on 4 vCPUs (AMD EPYC, Intel Xeon).", "r²SCAN relaxation, 128 runs (180 atoms): 181 to 1,734 s each on 16 vCPUs (AMD EPYC, Intel Xeon).", "HSE06 single point, 4 runs (180 atoms): 1,315 to 2,470 s each on 16 vCPUs (Intel Xeon)."]}